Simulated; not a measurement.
{"formula": "Pd2PtAl2", "space_group": "Cmc2_1", "property": "relaxed structure and formation energy", "method": {"name": "r²SCAN", "program": "our DFT code", "known_error": "On alloys and other crystals with few anions or none in our tests, it missed measured formation enthalpies by 0.05 eV per atom and volumes by 1.5% on average. Its competing phases and elements may have used any of our builds. Put on one zero, their energies agreed within 0.13 meV per atom in nine of ten, but about one magnetic run in fifty ended in another state."}, "notes": ["A learned potential took the relaxation's first steps, and DFT finished it. No distortion of lower symmetry was looked for, except any that an order of spins or orbitals brings, so the crystal may be unstable against one.", "The values with spin–orbit coupling rest on a further run, with no atom moved. All the others leave it out. In our tests on six compounds, our DFT code and VASP differed by 0.01 eV per atom on average in the coupling's effect on the formation energy.", "The hull is built from a list of measured and predicted phases of these elements, in the same method. Most of those were relaxed by a learned potential and then loosely by DFT, which in a few left the potential's cell as it was.", "In our tests the cohesive energies of 22 transition metals missed by 0.4 eV per atom on average, and a compound carries its elements' errors in proportion.", "The states at the Fermi level are averaged over about 0.1 eV.", "A label such as Pd1 counts that element's sites, in the structure's order.", "The formation energy is relative to fcc Pd (ferromagnetic in r²SCAN, unlike the real metal; the moments lower that metal by about 10 meV per Pd atom), fcc Pt and fcc Al.", "Our list of phases has no other structure of this formula, so none was compared."], "caution": "Some of these results are doubtful; see the notes after them.", "values": {"formation_energy_eV_per_atom": -0.867, "energy_above_hull_meV_per_atom": 74, "cohesive_energy_eV_per_atom": 5.08, "band_gap_eV": 0.0, "states_at_fermi_level_per_eV_per_atom": 0.3, "unenhanced_sommerfeld_coefficient_mJ_per_K2_per_mol_of_atoms": 0.7, "density_g_per_cm3": 10.43, "volume_Å3_per_atom": 14.7, "magnetic_order": "none", "formation_energy_with_spin_orbit_eV_per_atom": -0.854, "band_gap_with_spin_orbit_eV": 0.0, "states_at_fermi_level_with_spin_orbit_per_eV_per_atom": 0.3, "dimensions_of_bonding": 3, "is_polar": true, "nearest_neighbours_Å": {"Pd–Al": 2.51, "Pt–Al": 2.57}, "neighbours": {"Pd1": "5 Al (2 at 2.51, 1 at 2.54 and 2 at 2.78 Å), 4 Pd (2 at 2.72, 1 at 2.78 and 1 at 2.92 Å) and 4 Pt (2 at 2.86 and 2 at 3.05 Å)", "Pd2": "6 Al (3 at 2.58, 2 at 2.62 and 1 at 2.77 Å), 2 Pd at 2.78 and 2.92 Å and 3 Pt (2 at 2.81 and 1 at 2.87 Å)", "Pt": "6 Al at 2.57 to 2.86 Å and 7 Pd at 2.81 to 3.05 Å", "Al1": "5 Pd (1 at 2.54, 3 at 2.58 and 1 at 2.77 Å), 3 Pt (2 at 2.57 and 1 at 2.85 Å) and 1 Al at 3.10 Å", "Al2": "6 Pd (2 at 2.51, 2 at 2.62 and 2 at 2.78 Å), 3 Pt (1 at 2.59, 1 at 2.61 and 1 at 2.86 Å) and 1 Al at 3.10 Å"}, "lowest_mixture_of_other_formulas": [{"formula": "Pd2Al", "space_group": "Pnma", "share_of_atoms": 0.6, "formation_energy_eV_per_atom": -0.828, "structure_is_from": "the Materials Project"}, {"formula": "PtAl", "space_group": "P2_13", "share_of_atoms": 0.4, "formation_energy_eV_per_atom": -1.11, "structure_is_from": "the Materials Project"}], "energy_above_that_mixture_meV_per_atom": 74}, "structure": {"cell": {"a": 4.114, "b": 13.518, "c": 5.287}, "sites": [["Pd", "4a", 0, 0.023, 0], ["Pd", "4a", 0, 0.1781, 0.3858], ["Pt", "4a", 0, 0.3798, 0.2164], ["Al", "4a", 0, 0.2074, 0.9046], ["Al", "4a", 0, 0.4276, 0.7424]], "relaxed_in": "r²SCAN", "before_relaxation": {"source": "a calculated one from the Alexandria database", "space_group": "Cmc2_1", "cell": {"a": 4.135, "b": 13.662, "c": 5.338}, "sites": [["Pd", "4a", 0, 0.0231, 0], ["Pd", "4a", 0, 0.1785, 0.3853], ["Pt", "4a", 0, 0.3799, 0.2158], ["Al", "4a", 0, 0.2072, 0.9033], ["Al", "4a", 0, 0.4278, 0.7439]]}}, "notes_on_the_results": {"notes": ["In a separate calculation of its elastic constants at 0 K, a strain lowered the structure's energy, so it came out mechanically unstable. These values are for it undistorted.", "No lower state came from starting with parallel spins."]}, "run_times": {"relaxation_and_ground_state": ["The learned potential PET-MAD, first guess at the structure, which DFT may not use (10 atoms): 11 s on 4 vCPUs (AMD EPYC).", "Our DFT code, r²SCAN single point, 5 runs (10 atoms): from 17 s (216 k-points, light settings) to 37 s (576 k-points) on 4 vCPUs, summing to 2.1 min.", "Our DFT code, r²SCAN relaxation (10 atoms, 240 k-points, 4 steps): 10 s on 16 vCPUs (AMD EPYC).", "Our DFT code, r²SCAN single point with band energies (10 atoms, 320 k-points, bands at 261 k-points): 21 s on 16 vCPUs (AMD EPYC).", "Our DFT code, r²SCAN single point with density of states (10 atoms, 144 k-points, 1,152-point k-mesh for the density of states): 10 s on 16 vCPUs (Intel Xeon).", "Our DFT code, r²SCAN+SOC single point with density of states (10 atoms, 144 k-points, 1,152-point k-mesh for the density of states): 38 s on 16 vCPUs (AMD EPYC).", "Together these used 30 vCPU-minutes."]}}